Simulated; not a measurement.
{"molecule": "Zr(NH2)3(NMe2)", "what": "How triamido(dimethylamido)zirconium ionises, takes up an electron and breaks into ions, in the gas", "formula": "C2H12N4Zr", "ligands": {"NH2": "amido", "NMe2": "dimethylamido"}, "about": "Each species is calculated as one molecule in vacuum, in its lowest form found. Molecules are chosen to fill series, and some have never been made.", "series": ["The ions of M(NH2)3(NMe2), in the gas", "The ions of Zr(NMe2)X3, in the gas", "The ions of Zr(NH2)3X, in the gas", "The ions of Zr(NH2)ₙ(NMe2), in the gas", "The ions of Zr(NH2)₄₋ₙ(NMe2)ₙ, in the gas", "Ions by the loss of NH2 from M(NH2)3(NMe2), in the gas", "Ions by the loss of X from Zr(NMe2)X3, in the gas", "Ions by the loss of NH2 from Zr(NH2)3X, in the gas", "Ions by the loss of NH2 from Zr(NH2)ₙ(NMe2), in the gas", "Ions by the loss of NH2 from Zr(NH2)₄₋ₙ(NMe2)ₙ, in the gas", "Ions by the loss of NMe2 from M(NH2)3(NMe2), in the gas", "Ions by the loss of NMe2 from Zr(NMe2)X3, in the gas", "Ions by the loss of X from Zr(NH2)3X, in the gas", "Ions by the loss of NMe2 from Zr(NH2)ₙ(NMe2), in the gas", "Ions by the loss of NMe2 from Zr(NH2)₄₋ₙ(NMe2)ₙ, in the gas"], "method": {"program": "PySCF 2.15.1, with density fitting. Our own code converges most of its orbitals, by direct minimisation, moves the atoms, and does some of its sums in a faster order.", "structures": "Relaxed in ωB97X-D3(BJ) and def2-TZVP (def2-SVP on C and H past 12 atoms), with core potentials beyond Kr, and with diffuse s and p functions for an anion. Differences of its forces gave the harmonic vibrations. Hirshfeld's charges and spins rest on spherical, spin-restricted Hartree–Fock atoms in their ground configurations, with fractional fillings.", "search": "A neutral's shapes, conformers and spins were searched with the learned potential OrbMol-v2, and then with DFT. Each ion was relaxed in its likely spins, first in def2-SVP, from the neutral's structure, from forms that the potential proposed and, with up to 8 atoms, from stretched and bent ones. NMe2⁺ also started with a hydrogen moved on to the radical's N, O or S. An ion is given in the lowest form that any start reached, even if its bonds changed. Other isomers weren't searched for, and may lie lower.", "energies": "Differences of single points on those structures, with all electrons and scalar relativity (X2C), in x2c-TZVPPall with diffuse s, p and d functions (on H, x2c-TZVPall with a diffuse s). Each electronic state is the lowest found in ωB97X-D3(BJ), and the other methods start from it. Open shells are unrestricted, and so is a singlet where that was found to lower it. The main method is ωB97M-V, whose VV10 term is added after convergence, and B2GP-PLYP is a double hybrid. Each species has the spin that is lowest in ωB97M-V, unless all three other functionals put another lower. PBE0, and r²SCAN more so, tend to spread a hole or an extra electron too widely, which makes such ions too stable. An anion counts only if it holds its electron, in ωB97M-V and at its own structure, since the energy of one that doesn't depends on the basis.", "CCSD(T)": "On BHandHLYP's determinant of the same state, in x2c-QZVPPall with diffuse s to f functions (on H, x2c-TZVPPall with diffuse s and p). The empty orbitals are cut to the natural ones with fillings over about 10⁻⁴, and MP2 adds the rest. The valence is correlated, with the outer core of groups 1 to 12 and the filled d shell of groups 13 and 14. It isn't extrapolated to a complete basis.", "shared_terms": "Every method's value includes the same spin–orbit shift, from two-component X2C with Boettger's screening, in a split-valence basis, with 30% exact and 70% non-collinear Slater exchange, whose spin part is scaled where a transition metal's spin would otherwise change. In tests that scaling itself lowered a state by up to 0.14 eV (2% of an ionisation energy), and which states had it isn't recorded. The shift can also miss much of a degenerate level's lowering, which matters most in small radicals of heavy metals. Adiabatic values and thresholds are for 0 K, with the same unscaled zero-point energies. Vertical ones have none. An affinity is positive where the anion lies below the neutral.", "neutrals_whose_search_was_refined_in_PBE0-D3(BJ)_in_dft": ["Zr(NH2)3(NMe2)", "Zr(NH2)2(NMe2)", "NH2", "Zr(NH2)3", "NMe2"]}, "checks_against_measurements": ["On 24 measured vertical ionisation energies of transition metals' compounds (d⁰ and d¹⁰ halides and oxides, metallocenes and two carbonyls), ωB97M-V is off by a mean of 0.22 eV (2.3%), which passes the limit of 5% that was set beforehand, as do its trends. It had no case like this one, so this counts as unchecked.", "On 23 measured adiabatic ionisation energies of transition metals' compounds (small oxides, carbonyls, Cp compounds and three monofluorides), ωB97M-V is off by a mean of 0.22 eV (2.9%), which passes the limit of 5% that was set beforehand, as do its trends. It had no case like this one, so this counts as unchecked.", "On 36 measured adiabatic electron affinities of transition metals' compounds (mostly oxides and carbonyls, with only two halides), ωB97M-V is off by a mean of 0.20 eV (9.8%), which passes the limit of 12% that was set beforehand, as do its trends. It had no case like this one, so this counts as unchecked.", "On 14 measured vertical detachment energies (two thirds of them of metal halides' closed-shell anions), ωB97M-V is off by a mean of 0.13 eV (2.7%), but that is too few to judge. It gave no value for 1 more. Its mean signed error is -2.0%, and its largest is 0.22 eV. Its differences between related molecules are 17% off, and 5 of the 5 that are clearly not zero have the right sign. The other methods' mean errors are PBE0-D3(BJ) 11.1% on 14, r²SCAN-D4 15.0% on 14, B2GP-PLYP-D3(BJ) 5.4% on 14, CCSD(T) 1.2% on 14.", "On 16 measured thresholds of dissociative ionisation (of halomethanes, three hydrides and three carbonyls), ωB97M-V is off by a mean of 0.25 eV (2.1%), which passes the limit of 3% that was set beforehand, as do its trends. It had no case like this one, so this counts as unchecked.", "Vertical affinities and the other thresholds have no check of their own."], "check_of_the_search": "120 of these molecules, of up to 25 atoms, were drawn at random and calculated again from other starts, with twice the search. Of 63 main-group ones, 59 kept their ionisation energies and adiabatic affinity within 0.05 eV (about 0.5% of an ionisation energy), and in 1 a value changed by over 0.2 eV or only one search found the ion. Of 57 with a transition metal, 54 kept their ionisation energies and adiabatic affinity within 0.05 eV (about 0.5% of an ionisation energy), and in none a value changed by over 0.2 eV or only one search found the ion.", "check_in_a_second_code": "Psi4 1.11 repeated ωB97M-V's single points for 56 small molecules drawn at random, from its own first guess and with no search for the electronic state. Of 99 adiabatic ionisation energies and affinities, 88 agree within 0.02 eV (about 0.2% of an ionisation energy, or 1% of an affinity), and 9 differ by over 0.1 eV. In 8 of those Psi4's total energies are the higher, as they would be if it stopped in a higher state. The median difference is 0.3 meV. ", "doubts": ["Some of these results are doubtful; see the notes after them."], "ionisation": {"vertical_ionisation_energy": {"eV": {"ωB97M-V": 8.02, "PBE0-D3(BJ)": 7.79, "r²SCAN-D4": 7.58, "B2GP-PLYP-D3(BJ)": 8.03, "CCSD(T)": 8.14}, "agreement": "They agree on its sign, and span 0.56 eV (7% of ωB97M-V's).", "of_which_eV": {"spin–orbit": 0.0}}, "adiabatic_ionisation_energy": {"eV": {"ωB97M-V": 7.1, "PBE0-D3(BJ)": 6.92, "r²SCAN-D4": 6.83, "B2GP-PLYP-D3(BJ)": 7.11, "CCSD(T)": 7.22}, "agreement": "They agree on its sign, and span 0.39 eV (5% of ωB97M-V's).", "of_which_eV": {"zero-point": 0.0, "spin–orbit": 0.0}}, "the_ion's_relaxation_from_the_neutral's_structure_in_ωB97M-V_eV": -0.92, "the_orbital_that_is_emptied_in_ωB97M-V": {"percent_on": {"N 2p": 70, "H 1s": 17, "Zr 4d": 8}, "rms_radius_Å": 1.6, "without_that_electron_it_is_a": "doublet"}}, "attachment": {"adiabatic_electron_affinity": {"eV": {"ωB97M-V": -0.59, "PBE0-D3(BJ)": -0.51, "r²SCAN-D4": -0.45, "B2GP-PLYP-D3(BJ)": -0.55, "CCSD(T)": -0.48}, "agreement": "They agree on its sign, and span 0.14 eV (24% of ωB97M-V's).", "of_which_eV": {"zero-point": 0.08, "spin–orbit": 0.0}}, "anion's_vertical_detachment_energy": {"eV": {"ωB97M-V": 0.08, "PBE0-D3(BJ)": 0.2, "r²SCAN-D4": 0.22, "B2GP-PLYP-D3(BJ)": 0.13, "CCSD(T)": 0.17}, "agreement": "They agree on its sign, and span 0.14 eV (175% of ωB97M-V's).", "of_which_eV": {"spin–orbit": 0.0}}, "the_extra_electron's_orbital_in_the_relaxed_anion_in_ωB97M-V": {"percent_on": {"Zr 4d": 55, "Zr 5s": 22, "H 1s": 5, "beyond the free atoms' filled and partly filled shells": 14}, "rms_radius_Å": 2.7, "without_that_electron_it_is_a": "singlet"}, "notes": ["At the neutral's structure, Zr(NH2)3(NMe2)⁻ isn't bound in these calculations, so no vertical affinity is given.", "In ωB97M-V the anion lies above the neutral and a free electron, so it's at best metastable."]}, "breaking": {"a_threshold_is": "The least energy that an electron has to bring, for two parts at rest in their lowest forms. An ion can appear later than that, since no barrier or rate of breaking is calculated, and attachment happens only at the molecule's resonances, which aren't calculated either. A negative threshold means that the step gives out energy. To break a bond into neutrals or an ion pair, an electron usually has to excite the molecule first, which can take several eV more than the energy given. Only the breaks that are listed were calculated, and another, such as one within a ligand or the loss of H2 or HX, may need less.", "breaks": [{"parts": [{"species": "Zr(NH2)2(NMe2)", "name": "diamido(dimethylamido)zirconium", "spins": {"Zr(NH2)2(NMe2)": "doublet", "Zr(NH2)2(NMe2)⁺": "singlet", "Zr(NH2)2(NMe2)⁻": "singlet"}, "in_ωB97M-V_eV": {"adiabatic ionisation energy": 5.5, "adiabatic electron affinity": 0.1}}, {"species": "NH2", "name": "amino radical", "spins": {"NH2": "doublet", "NH2⁺": "triplet", "NH2⁻": "singlet"}, "in_ωB97M-V_eV": {"adiabatic ionisation energy": 11.11, "adiabatic electron affinity": 0.67}}], "thresholds": [{"bond dissociation energy at 0 K": "Zr(NH2)3(NMe2) → Zr(NH2)2(NMe2) + NH2", "eV": {"ωB97M-V": 4.26, "PBE0-D3(BJ)": 4.07, "r²SCAN-D4": 3.99, "B2GP-PLYP-D3(BJ)": 4.24, "CCSD(T)": 4.23}, "agreement": "They agree on its sign, and span 0.27 eV (6% of ωB97M-V's).", "of_which_eV": {"zero-point": -0.16, "spin–orbit": 0.0}}, {"dissociative ionisation": "e⁻ + Zr(NH2)3(NMe2) → Zr(NH2)2(NMe2)⁺ + NH2 + 2 e⁻", "eV": {"ωB97M-V": 9.76, "PBE0-D3(BJ)": 9.57, "r²SCAN-D4": 9.52, "B2GP-PLYP-D3(BJ)": 9.72, "CCSD(T)": 9.81}, "agreement": "They agree on its sign, and span 0.29 eV (3% of ωB97M-V's).", "of_which_eV": {"zero-point": -0.09, "spin–orbit": 0.0}, "dissociation_energy_of_Zr(NH2)3(NMe2)⁺_into_these_in_ωB97M-V_eV": 2.66}, {"dissociative ionisation": "e⁻ + Zr(NH2)3(NMe2) → Zr(NH2)2(NMe2) + NH2⁺ + 2 e⁻", "eV": {"ωB97M-V": 15.37, "PBE0-D3(BJ)": 15.17, "r²SCAN-D4": 15.08, "B2GP-PLYP-D3(BJ)": 15.32, "CCSD(T)": 15.36}, "agreement": "They agree on its sign, and span 0.29 eV (2% of ωB97M-V's).", "of_which_eV": {"zero-point": -0.22, "spin–orbit": 0.0}, "dissociation_energy_of_Zr(NH2)3(NMe2)⁺_into_these_in_ωB97M-V_eV": 8.27}, {"dissociative attachment": "e⁻ + Zr(NH2)3(NMe2) → Zr(NH2)2(NMe2)⁻ + NH2", "eV": {"ωB97M-V": 4.16, "PBE0-D3(BJ)": 4.04, "r²SCAN-D4": 3.98, "B2GP-PLYP-D3(BJ)": 4.04, "CCSD(T)": 3.93}, "agreement": "They agree on its sign, and span 0.23 eV (6% of ωB97M-V's).", "of_which_eV": {"zero-point": -0.24, "spin–orbit": 0.0}, "dissociation_energy_of_Zr(NH2)3(NMe2)⁻_into_these_in_ωB97M-V_eV": 3.57}, {"dissociative attachment": "e⁻ + Zr(NH2)3(NMe2) → Zr(NH2)2(NMe2) + NH2⁻", "eV": {"ωB97M-V": 3.59, "PBE0-D3(BJ)": 3.53, "r²SCAN-D4": 3.46, "B2GP-PLYP-D3(BJ)": 3.59, "CCSD(T)": 3.51}, "agreement": "They agree on its sign, and span 0.13 eV (4% of ωB97M-V's).", "of_which_eV": {"zero-point": -0.17, "spin–orbit": 0.0}, "dissociation_energy_of_Zr(NH2)3(NMe2)⁻_into_these_in_ωB97M-V_eV": 3.0}, {"ion pair": "e⁻ + Zr(NH2)3(NMe2) → Zr(NH2)2(NMe2)⁺ + NH2⁻ + e⁻", "eV": {"ωB97M-V": 9.09, "PBE0-D3(BJ)": 9.03, "r²SCAN-D4": 8.99, "B2GP-PLYP-D3(BJ)": 9.08, "CCSD(T)": 9.08}, "agreement": "They agree on its sign, and span 0.10 eV (1% of ωB97M-V's).", "of_which_eV": {"zero-point": -0.1, "spin–orbit": 0.0}}]}, {"parts": [{"species": "Zr(NH2)3", "name": "triamidozirconium", "spins": {"Zr(NH2)3": "doublet", "Zr(NH2)3⁺": "singlet", "Zr(NH2)3⁻": "singlet"}, "in_ωB97M-V_eV": {"adiabatic ionisation energy": 5.72, "adiabatic electron affinity": 0.08}}, {"species": "NMe2", "name": "dimethylaminyl radical", "spins": {"NMe2": "doublet", "NMe2⁺": "singlet", "NMe2⁻": "singlet"}, "in_ωB97M-V_eV": {"adiabatic ionisation energy, to NMe2⁺ (rearranged)": 5.76, "adiabatic electron affinity": 0.47}, "notes": ["NMe2⁺ has 1 stretched or broken C–H bond (1.97 Å) and 1 new N–H contact at a bonding distance (1.02 Å).", "In the search's def2-SVP, the lowest form with the neutral's bonds is a triplet 3.2 eV higher, which may not be a minimum."]}], "thresholds": [{"bond dissociation energy at 0 K": "Zr(NH2)3(NMe2) → Zr(NH2)3 + NMe2", "eV": {"ωB97M-V": 3.73, "PBE0-D3(BJ)": 3.58, "r²SCAN-D4": 3.48, "B2GP-PLYP-D3(BJ)": 3.83, "CCSD(T)": 3.82}, "agreement": "They agree on its sign, and span 0.35 eV (9% of ωB97M-V's).", "of_which_eV": {"zero-point": -0.12, "spin–orbit": 0.0}}, {"dissociative ionisation": "e⁻ + Zr(NH2)3(NMe2) → Zr(NH2)3⁺ + NMe2 + 2 e⁻", "eV": {"ωB97M-V": 9.45, "PBE0-D3(BJ)": 9.3, "r²SCAN-D4": 9.22, "B2GP-PLYP-D3(BJ)": 9.57, "CCSD(T)": 9.64}, "agreement": "They agree on its sign, and span 0.42 eV (4% of ωB97M-V's).", "of_which_eV": {"zero-point": -0.04, "spin–orbit": 0.0}, "dissociation_energy_of_Zr(NH2)3(NMe2)⁺_into_these_in_ωB97M-V_eV": 2.35}, {"dissociative ionisation": "e⁻ + Zr(NH2)3(NMe2) → Zr(NH2)3 + NMe2⁺ (rearranged) + 2 e⁻", "eV": {"ωB97M-V": 9.48, "PBE0-D3(BJ)": 9.47, "r²SCAN-D4": 9.47, "B2GP-PLYP-D3(BJ)": 9.56, "CCSD(T)": 9.56}, "agreement": "They agree on its sign, and span 0.09 eV (1% of ωB97M-V's).", "of_which_eV": {"zero-point": 0.03, "spin–orbit": 0.0}, "dissociation_energy_of_Zr(NH2)3(NMe2)⁺_into_these_in_ωB97M-V_eV": 2.39}, {"dissociative attachment": "e⁻ + Zr(NH2)3(NMe2) → Zr(NH2)3⁻ + NMe2", "eV": {"ωB97M-V": 3.64, "PBE0-D3(BJ)": 3.55, "r²SCAN-D4": 3.49, "B2GP-PLYP-D3(BJ)": 3.63, "CCSD(T)": 3.52}, "agreement": "They agree on its sign, and span 0.15 eV (4% of ωB97M-V's).", "of_which_eV": {"zero-point": -0.19, "spin–orbit": 0.0}, "dissociation_energy_of_Zr(NH2)3(NMe2)⁻_into_these_in_ωB97M-V_eV": 3.05}, {"dissociative attachment": "e⁻ + Zr(NH2)3(NMe2) → Zr(NH2)3 + NMe2⁻", "eV": {"ωB97M-V": 3.26, "PBE0-D3(BJ)": 3.18, "r²SCAN-D4": 3.08, "B2GP-PLYP-D3(BJ)": 3.37, "CCSD(T)": 3.31}, "agreement": "They agree on its sign, and span 0.29 eV (9% of ωB97M-V's).", "of_which_eV": {"zero-point": -0.2, "spin–orbit": 0.0}, "dissociation_energy_of_Zr(NH2)3(NMe2)⁻_into_these_in_ωB97M-V_eV": 2.67}, {"ion pair": "e⁻ + Zr(NH2)3(NMe2) → Zr(NH2)3⁺ + NMe2⁻ + e⁻", "eV": {"ωB97M-V": 8.98, "PBE0-D3(BJ)": 8.9, "r²SCAN-D4": 8.82, "B2GP-PLYP-D3(BJ)": 9.1, "CCSD(T)": 9.13}, "agreement": "They agree on its sign, and span 0.31 eV (3% of ωB97M-V's).", "of_which_eV": {"zero-point": -0.12, "spin–orbit": 0.0}}]}], "notes": ["In ωB97M-V the lowest dissociative ionisation here is e⁻ + Zr(NH2)3(NMe2) → Zr(NH2)3⁺ + NMe2 + 2 e⁻, at 9.45 eV. Another is lower in CCSD(T).", "In ωB97M-V the lowest dissociative attachment here is e⁻ + Zr(NH2)3(NMe2) → Zr(NH2)3 + NMe2⁻, at 3.26 eV. It's the lowest in the other methods too."]}, "structures": [{"species": "Zr(NH2)3(NMe2)", "spin": "singlet", "in_ωB97X-D3(BJ)": {"parts": [{"part": "Zr", "count": 1, "Hirshfeld_charge_e": 0.73}, {"part": "NH2", "count": 3, "distances_Å": {"Zr–N": 2.06}, "Hirshfeld_charge_e": -0.2}, {"part": "NMe2", "count": 1, "distances_Å": {"Zr–N": 2.027}, "Hirshfeld_charge_e": -0.13}], "angles_degrees": {"N–Zr–N": [107, 108, 109, 110, 111, 113]}, "zero_point_energy_eV": 4.215, "atoms_Å": "Zr 0.000 0.000 0.000; N 0.888 -1.078 -1.514; H 0.420 -1.586 -2.253; H 1.883 -1.090 -1.703; N -0.368 -1.284 1.559; H -1.031 -1.111 2.305; H -0.001 -2.221 1.664; N -1.775 0.873 -0.583; H -1.936 1.843 -0.822; H -2.655 0.379 -0.666; C 2.085 1.732 1.741; N 1.320 1.436 0.552; C 1.507 2.393 -0.523; H 1.893 0.970 2.511; H 1.818 2.721 2.164; H 3.173 1.745 1.535; H 2.562 2.445 -0.857; H 0.908 2.105 -1.410; H 1.189 3.415 -0.236"}}, {"species": "Zr(NH2)3(NMe2)⁺", "spin": "doublet", "⟨S²⟩_in_ωB97M-V": 0.76, "starts_relaxed": {"by the learned potential": 36, "by DFT": 2}, "in_ωB97X-D3(BJ)": {"parts": [{"part": "Zr", "count": 1, "Hirshfeld_charge_e": 0.86, "Hirshfeld_spin": 0.01}, {"part": "NH2", "count": 3, "distances_Å": {"Zr–N": 2.007}, "Hirshfeld_charge_e": -0.09, "Hirshfeld_spin": 0.03}, {"part": "NMe2", "count": 1, "distances_Å": {"Zr–N": 2.265}, "Hirshfeld_charge_e": 0.41, "Hirshfeld_spin": 0.94}], "angles_degrees": {"N–Zr–N": [101, 103, 116]}, "zero_point_energy_eV": 4.21, "atoms_Å": "Zr 0.000 0.000 0.000; N 0.169 0.872 1.800; H 0.976 0.812 2.414; H -0.558 1.374 2.299; N -1.875 -0.270 -0.663; H -2.714 0.175 -0.303; H -2.164 -0.946 -1.364; N 1.305 -1.471 -0.402; H 1.170 -2.222 -1.072; H 2.161 -1.665 0.108; C 1.792 1.621 -2.286; N 0.692 1.675 -1.358; C -0.017 2.929 -1.316; H 2.509 2.432 -2.064; H 1.418 1.797 -3.312; H 2.297 0.648 -2.236; H -0.389 3.187 -2.324; H -0.863 2.886 -0.616; H 0.672 3.735 -1.001"}}, {"species": "Zr(NH2)3(NMe2)⁻", "spin": "doublet", "⟨S²⟩_in_ωB97M-V": 0.75, "starts_relaxed": {"by the learned potential": 36, "by DFT": 3}, "in_ωB97X-D3(BJ)": {"parts": [{"part": "Zr", "count": 1, "Hirshfeld_charge_e": 0.42, "Hirshfeld_spin": 0.75}, {"part": "NH2", "count": 2, "distances_Å": {"Zr–N": 2.121}, "Hirshfeld_charge_e": -0.31, "Hirshfeld_spin": 0.03}, {"part": "NH2", "count": 1, "distances_Å": {"Zr–N": 2.129}, "Hirshfeld_charge_e": -0.36, "Hirshfeld_spin": 0.08}, {"part": "NMe2", "count": 1, "distances_Å": {"Zr–N": 2.13}, "Hirshfeld_charge_e": -0.43, "Hirshfeld_spin": 0.09}], "angles_degrees": {"N–Zr–N": [88, 101, 104, 128, 140]}, "zero_point_energy_eV": 4.132, "atoms_Å": "Zr 0.000 0.000 0.000; N 0.718 -0.542 -1.921; H 0.126 -0.888 -2.665; H 1.680 -0.743 -2.160; N -0.249 -1.244 1.697; H -1.103 -1.251 2.249; H 0.378 -1.942 2.073; N -2.117 0.006 -0.218; H -2.736 0.741 -0.529; H -2.689 -0.777 0.091; C 1.876 1.596 2.043; N 1.569 1.273 0.674; C 2.267 2.148 -0.237; H 1.345 0.913 2.725; H 1.586 2.640 2.313; H 2.967 1.509 2.259; H 3.374 2.060 -0.137; H 2.008 1.908 -1.282; H 2.019 3.223 -0.074"}}], "notes_on_the_results": {"doubts": ["Zr(NH2)3(NMe2)⁻ holds its electron so weakly that more diffuse functions might bind it markedly more."]}, "run_times": ["ωB97X-D3(BJ) relaxations of a neutral species, with its vibrations, and its single points in four functionals and with spin–orbit coupling, and its ions at that structure, its Hartree–Fock orbitals and its dipole in small fields, in PySCF, 2 runs (16 to 19 atoms): 1,166 to 1,283 s each on 8 vCPUs (AMD EPYC).", "CCSD(T) in a quadruple-zeta basis, in PySCF, 5 runs (19 atoms): 1,095 to 14,931 s each on 32 vCPUs (AMD EPYC, Intel Xeon).", "search over the ions' shapes, conformers and spins, with the learned potential OrbMol-v2, 5 runs (3 to 19 atoms): 16 to 167 s each on 4 vCPUs (AMD EPYC).", "ωB97X-D3(BJ) relaxations of a cation, with its vibrations, and its single points in four functionals and with spin–orbit coupling, in PySCF, 2 runs (16 to 19 atoms): 674 to 1,045 s each on 8 vCPUs (AMD EPYC, Intel Xeon).", "ωB97X-D3(BJ) relaxations of an anion, with its vibrations, and its single points in four functionals and with spin–orbit coupling, in PySCF, 2 runs (16 to 19 atoms): 982 to 2,124 s each on 8 vCPUs (AMD EPYC, Intel Xeon).", "CCSD(T) in a quadruple-zeta basis, in PySCF, 10 runs (10 to 16 atoms): 116 to 5,174 s each on 16 vCPUs (AMD EPYC, Intel Xeon).", "ωB97X-D3(BJ) relaxations of a neutral species, with its vibrations, and its single points in four functionals and with spin–orbit coupling, and its ions at that structure, its Hartree–Fock orbitals and its dipole in small fields, in PySCF, 3 runs (3 to 10 atoms): 36 to 826 s each on 4 vCPUs (AMD EPYC).", "CCSD(T) in a quadruple-zeta basis, in PySCF, 6 runs (3 to 9 atoms): 9 to 250 s each on 4 vCPUs (AMD EPYC, Intel Xeon).", "ωB97X-D3(BJ) relaxations of a cation, with its vibrations, and its single points in four functionals and with spin–orbit coupling, in PySCF, 3 runs (3 to 10 atoms): 22 to 504 s each on 4 vCPUs (AMD EPYC, Intel Xeon).", "ωB97X-D3(BJ) relaxations of an anion, with its vibrations, and its single points in four functionals and with spin–orbit coupling, in PySCF, 3 runs (3 to 10 atoms): 26 to 953 s each on 4 vCPUs (AMD EPYC)."]}